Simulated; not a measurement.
{"property": "binding energies and charge levels of a defect pair", "host": "anatase TiO₂", "formula": "TiO2", "space_group": "I4_1/amd", "defect": "F on a site of O next to Mg on a site of Ti", "symbol": "F_O–Mg_Ti", "method": "The defects' values and the gaps are calculated by DFT, and not measured. The main ones are the hybrid HSE06's, with r²SCAN's beside them where those were obtained. The program is the DFT code, a plane-wave PAW code, at 420 eV, with one mean-value k-point in each supercell. In every functional the cell is held at r²SCAN's lattice, and the host's sites and the distances between them are r²SCAN's. At each charge r²SCAN relaxed many starts in the small cell (sites, bonds made or broken, spins and random moves), and the best of those in the main cell. HSE06 then relaxed the best few at the charges that might be stable, with further starts where a carrier might settle on one atom. Charged cells have Kumagai and Oba's correction (Phys. Rev. B 89, 195205), by our own code, with the static permittivity. Band edges are the perfect crystal's in the same functional, a hybrid's from a coarse mesh plus r²SCAN's change to a fine one, and they aren't shifted to the measured gap. As a check of the size, r²SCAN's lowest structures were relaxed again in the large cell. There is no spin–orbit coupling, dispersion term or vibrational energy. Each run's spin is collinear and fixed. Open shells with no net spin were tried only on dangling bonds in a covalent crystal, or where some moments had turned over by themselves. Holes on separate anions were mostly tried only with parallel spins, so their net spin is undecided.", "known_error": "Against 60 measured levels of pairs, most of them in Si and none a deep one in an oxide, this method's HSE06 missed by 0.09 eV on average and by at most 0.42, so close levels or spins may be in the wrong order, and 14 of the 60 came out metastable or at or beyond a band's edge. Against 18 measured binding energies HSE06 missed by 0.21 eV on average and by at most 0.74, nearly always binding too strongly. Other functionals' values weren't checked against measurements. Levels in wide-gap oxides and nitrides are probably less sure, since they move with the share of exact exchange. The large cell moved about 95% of r²SCAN's levels and bindings by 0.09 eV or less, though it tends to move a layered host's further. Searching 61 defects again, with three times the random moves, found a lower state in HSE06 for 5 of them, by 0.2 to 0.5 eV, and at 7 of 183 stable charges.", "definitions": "The two parts are nearest neighbours of their kinds of site, and an interstitial lies beside its partner or on an atom beside it. A binding energy is the separate parts' energy less the pair's, so it's positive where they attract. At a fixed charge the parts share it in the cheapest way that their counted states allow, which may leave a hole (h⁺) or an electron (e⁻) to the crystal. At a given Fermi level each has its own stable charge, and electrons come and go at that level. A neutral defect is the lowest of its neutral state and its charged ones with their carriers given to the crystal, at the band's edge or self-trapped. Each charge has the lowest sites, shape and spin that were found for it, so a level may join states on unlike sites. Levels are thermodynamic. Stable charges, structures and unlabelled values are HSE06's. A level at or just beyond an edge is of a localised state, and may lie inside the real gap, above all where HSE06's is too narrow. Another functional's values are for the same charges, from its own valence band, and may lie outside its own gap. They're left out where no such state was obtained in it, or its lowest isn't counted. A state isn't counted if a carrier has over 30% of its weight spread on the far half of the atoms, so shallow, hydrogen-like levels are missing, and such a donor or acceptor shows as charged across the gap. Nor is one in which the host breaks down at an extreme charge, by joining its anions with more holes than the parts bring or by further atoms leaving their sites, though most that have a milder charge's shape do count, as do most pairs with v_O at +2. Such states weren't searched in full. A state's energy is its cell's less the perfect cell's, with its electrons exchanged at the valence band's top and no reservoir for its atoms. Its nearest atoms are in Å from its middle. An atom's moment is the spin in its share of the cell, which can be a neighbour's dangling bond's. A small v is a vacancy.", "notes_with_values_in_HSE06_unless_they_name_another_method": ["Some of these results are doubtful; see the notes after them."], "band_gap_eV": {"HSE06": 3.65, "r2SCAN": 2.53}, "binding_energies": {"at_fixed_charge": [{"reaction": "F_O(+1) + Mg_Ti(0) → F_O–Mg_Ti(+1)", "binding_eV": {"HSE06": 0.4, "r2SCAN": 0.41, "r2SCAN_in_the_large_cell": 0.41}}, {"reaction": "F_O(+1) + Mg_Ti(-2) → F_O–Mg_Ti(-1)", "binding_eV": {"HSE06": 0.51, "r2SCAN": 0.48, "r2SCAN_in_the_large_cell": 0.49}}], "by_fermi_level_in_HSE06": [{"fermi_level": "the host's own trapped hole's", "reaction": "F_O(+1) + Mg_Ti(+2) + 2 e⁻ → F_O–Mg_Ti(+1)", "doubt": "Undecided, since in HSE06 it would move by -0.4 eV with the rearranged states that aren't counted.", "binding_eV": {"HSE06": 0.06}}, {"fermi_level": "mid-gap", "reaction": "F_O(+1) + Mg_Ti(-2) → F_O–Mg_Ti(-1)", "binding_eV": {"HSE06": 0.51}}, {"fermi_level": "the conduction band's bottom", "reaction": "F_O(+1) + Mg_Ti(-2) → F_O–Mg_Ti(-1)", "binding_eV": {"HSE06": 0.51}}], "between_neutral_defects_in_HSE06": {"binding_eV": {"HSE06": 2.81}, "with_their_carriers_in_the_crystal": ["F_O(+1)"]}, "further_apart_in_r2SCAN": {"charge": -1, "about": "Some pairings beyond nearest neighbours, on the nearest pair's kinds of site, each relaxed once at its spin, with no search. A negative energy means that it's bound more strongly.", "pairings": [{"sites_apart_Å": 3.87, "energy_above_the_nearest_pair_eV": {"r2SCAN": 0.37}}, {"sites_apart_Å": 3.87, "energy_above_the_nearest_pair_eV": {"r2SCAN": 0.4}}, {"sites_apart_Å": 4.24, "energy_above_the_nearest_pair_eV": {"r2SCAN": 0.4}}, {"sites_apart_Å": 4.27, "energy_above_the_nearest_pair_eV": {"r2SCAN": 0.22}}, {"sites_apart_Å": 4.27, "energy_above_the_nearest_pair_eV": {"r2SCAN": 0.39}}]}}, "stable_charges_in_HSE06": [1, -1], "charge_transition_levels": [{"transition": "(+1/-1)", "above_valence_band_eV": {"HSE06": 1.05, "r2SCAN": 0.22, "r2SCAN_in_the_large_cell": 0.23}, "below_conduction_band_in_HSE06_eV": 2.59}], "levels_of_metastable_charges_between": [{"transition": "(+1/0)", "above_valence_band_eV": {"HSE06": 1.24, "r2SCAN": 0.27}, "below_conduction_band_in_HSE06_eV": 2.41}, {"transition": "(0/-1)", "above_valence_band_eV": {"HSE06": 0.87, "r2SCAN": 0.17}, "below_conduction_band_in_HSE06_eV": 2.78}], "parts_alone": {"F_O": {"stable_charges_in_HSE06": [1], "charge_transition_levels": []}, "Mg_Ti": {"stable_charges_in_HSE06": [2, 1, 0, -2], "charge_transition_levels": [{"transition": "(+2/+1)", "above_valence_band_eV": {"HSE06": 0.56, "r2SCAN": -0.06}, "below_conduction_band_in_HSE06_eV": 3.09}, {"transition": "(+1/0)", "above_valence_band_eV": {"HSE06": 0.79, "r2SCAN": 0.1, "r2SCAN_in_the_large_cell": 0.11}, "below_conduction_band_in_HSE06_eV": 2.86}, {"transition": "(0/-2)", "above_valence_band_eV": {"HSE06": 1.11, "r2SCAN": 0.26, "r2SCAN_in_the_large_cell": 0.27}, "below_conduction_band_in_HSE06_eV": 2.54}], "levels_of_metastable_charges_between": [{"transition": "(0/-1)", "above_valence_band_eV": {"HSE06": 1.3, "r2SCAN": 0.29, "r2SCAN_in_the_large_cell": 0.29}, "below_conduction_band_in_HSE06_eV": 2.35}, {"transition": "(-1/-2)", "above_valence_band_eV": {"HSE06": 0.93, "r2SCAN": 0.23, "r2SCAN_in_the_large_cell": 0.24}, "below_conduction_band_in_HSE06_eV": 2.72}]}}, "states": [{"method": "HSE06", "charge": 1, "stable_for_fermi_levels_eV": [0.0, 1.05], "net_spin_μB": 0, "structure": "One Mg lies on a 6-fold site of Ti, with 5 O at 1.95 to 2.53 Å and 1 F at 2.07 Å. One F lies on a 3-fold site of O, with 1 Mg at 2.07 Å, 2 Ti at 2.08 to 2.09 Å and 2 O at 2.50 to 2.51 Å. Those two atoms are 2.07 Å apart. Of the host's other atoms, these have drawn together: O–O from 2.46 to 1.47 Å. Of the host's other atoms, these have drawn apart: O–Ti from 1.93 to 2.70 Å.", "energy_eV": {"HSE06": 336.178}, "of_which_Kumagai_Oba_correction_eV": -0.034, "nearest_atoms": ["Mg 0.00 0.07 -1.03", "F 0.00 -0.07 1.03", "O 0.00 1.96 -1.52", "O 1.94 -0.12 -0.55", "O -1.95 -0.12 -0.55", "O 0.00 -0.01 -3.06", "Ti 2.06 -0.08 1.34", "Ti -2.06 -0.08 1.33", "O 0.01 -2.35 -1.74"], "next_state_found": {"method": "HSE06", "higher_by_eV": {"HSE06": 0.08}, "net_spin_μB": 0, "structure": "One Mg lies on a 6-fold site of Ti, with 5 O at 1.99 to 2.46 Å and 1 F at 2.05 Å. One F lies on a 3-fold site of O, with 1 Mg at 2.05 Å, 2 Ti at 2.08 to 2.10 Å and 2 O at 2.52 to 2.53 Å. Those two atoms are 2.05 Å apart. Of the host's other atoms, these have drawn together: O–O from 2.79 to 1.44 Å. Of the host's other atoms, these have drawn apart: Ti–O from 1.93 to 2.65 Å."}}, {"method": "HSE06", "charge": 0, "stable_for_fermi_levels_eV": null, "net_spin_μB": 1, "structure": "One Mg lies on a 6-fold site of Ti, with 5 O at 2.03 to 2.18 Å and 1 F at 2.08 Å. One F lies on a 3-fold site of O, with 1 Mg at 2.08 Å, 2 Ti at 2.08 Å and 2 O at 2.52 to 2.53 Å. Those two atoms are 2.08 Å apart. Its largest moments, in μB, are 0.89 on O.", "energy_eV": {"HSE06": 337.414}, "of_which_Kumagai_Oba_correction_eV": 0}, {"method": "HSE06", "charge": -1, "stable_for_fermi_levels_eV": [1.05, 3.65], "net_spin_μB": 0, "structure": "One F lies on a 3-fold site of O, with 2 Ti at 2.08 to 2.09 Å, 1 Mg at 2.09 Å and 2 O at 2.52 to 2.53 Å. One Mg lies on a 6-fold site of Ti, with 5 O at 2.01 to 2.10 Å and 1 F at 2.09 Å. Those two atoms are 2.09 Å apart.", "energy_eV": {"HSE06": 338.284}, "of_which_Kumagai_Oba_correction_eV": 0.084, "nearest_atoms": ["F 0.00 0.00 -1.04", "Mg 0.00 0.00 1.04", "O 1.95 0.00 1.51", "O -1.96 0.00 1.51", "O 0.00 1.97 0.54", "O 0.00 -1.97 0.54", "Ti 0.00 -2.06 -1.34", "Ti 0.00 2.07 -1.34", "O 0.00 0.00 3.14"], "next_state_found": {"method": "HSE06", "higher_by_eV": {"HSE06": 0.12}, "net_spin_μB": 0, "structure": "One F lies on a 3-fold site of O, with 1 Mg at 1.99 Å, 2 Ti at 2.04 to 2.16 Å and 2 O at 2.43 to 2.53 Å. One Mg lies on a 6-fold site of Ti, with 1 F at 1.99 Å and 5 O at 1.99 to 2.09 Å. Those two atoms are 1.99 Å apart."}}], "search": {"charges_tried": [-3, -2, -1, 0, 1, 2, 3], "r2SCAN_relaxations_in_the_small_cell": 297, "r2SCAN_relaxations_in_the_main_cell": 39, "HSE06_relaxations": 35}, "host_crystal": {"lattice": "relaxed in r²SCAN", "primitive_cell_Å": ["-3.7778 0.0000 0.0000", "0.0000 -3.7778 0.0000", "1.8889 1.8889 4.7916"], "atoms_Å": ["Ti 0.0000 -0.9445 1.1979", "Ti -1.8889 -0.9445 3.5937", "O 0.0000 -2.8334 0.7885", "O -1.8889 0.9445 4.0031", "O 0.0000 -0.9445 3.1843", "O -1.8889 -0.9445 1.6073"], "static_permittivity_in_r2SCAN_xx_yy_zz": [57.0, 57.0, 27.0], "supercells": {"small": {"atoms": 72, "nearest_image_Å": 9.6}, "main": {"atoms": 162, "nearest_image_Å": 12.8, "matrix": [[2, -1, 2], [1, -2, -2], [4, 1, 1]], "k_point": [0.23, -0.23, -0.208]}, "large": {"atoms": 324, "nearest_image_Å": 16.5}}}, "notes_on_the_results": {"notes_with_values_in_HSE06_unless_they_name_another_method": ["F_O–Mg_Ti(+1) has more bonds between the host's anions than at -1, so its further holes may be held by the rearranged host as much as by the defect.", "F_O–Mg_Ti(+2) has a state in which atoms of the host have joined or left their sites to take the further holes, which isn't counted. It would lie under the less positive charges for a Fermi level below 1.22 eV.", "F_O–Mg_Ti(+3) has a state in which atoms of the host have joined or left their sites to take the further holes, which isn't counted. It would lie under the less positive charges for a Fermi level below 0.82 eV.", "Mg_Ti(+2) has more bonds between the host's anions than at -2, so its further holes may be held by the rearranged host as much as by the defect.", "Mg_Ti(+1) has more bonds between the host's anions than at -2, so its further holes may be held by the rearranged host as much as by the defect.", "Mg_Ti(+1) has a state in which atoms of the host have joined or left their sites to take the further holes, which isn't counted. It would lie under the less positive charges for a Fermi level below 1.26 eV. The state that is given lies 0.76 eV above it.", "Mg_Ti(+2) has a state in which atoms of the host have joined or left their sites to take the further holes, which isn't counted. It would lie under the less positive charges for a Fermi level below 1.14 eV. The state that is given lies 1.00 eV above it.", "Mg_Ti(+3) has a state in which atoms of the host have joined or left their sites to take the further holes, which isn't counted. It would lie under the less positive charges for a Fermi level below 1.11 eV.", "Mg_Ti(+4) has a state in which atoms of the host have joined or left their sites to take the further holes, which isn't counted. It would lie under the less positive charges for a Fermi level below 0.94 eV.", "In HSE06 the host traps a hole by itself, 0.51 eV from the band's edge, so a further one that a defect holds no more than 0.05 eV deeper isn't counted."]}, "run_times": ["search of many r²SCAN relaxations, four at a time, in the small cell, 11 runs (72 atoms): 325 to 2,057 s each on 16 vCPUs (AMD EPYC).", "r²SCAN relaxation, in the main cell, 46 runs: 55 to 827 s each on 8 vCPUs (AMD EPYC, Intel Xeon).", "HSE06 band edges, in the primitive cell (6 atoms): 9 s on 32 vCPUs (AMD EPYC).", "r²SCAN band edges, in the primitive cell, 2 runs (6 atoms): 6 to 23 s each on 32 vCPUs (AMD EPYC).", "HSE06 relaxation, in the main cell, 36 runs: 6 to 40 s each on one H100.", "HSE06 relaxation, in the main cell, which ended unfinished: 18 s on one H100.", "r²SCAN relaxation, in the large cell, 4 runs: 5 to 14 s each on one H100."]}